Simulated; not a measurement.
{"formula": "Y2(SeO3)3", "space_group": "P-1", "property": "electronic permittivity and Born charges", "method": {"name": "HSE06 perturbation theory, with the ions held, on the structure from r²SCAN", "program": "dft", "known_error": "In our tests of HSE06 on 19 crystals without moments, the electronic permittivity was typically 2% from the measured one, and at worst 35% too low."}, "notes": ["The indices and the reflectance, at normal incidence, hold well below the gap and above the vibrations, and the polarisability is by Clausius and Mossotti's relation. A single permittivity is a mean over directions, and the single index and the reflectance follow from the mean electronic permittivity. The principal indices are listed lowest first, and the birefringence is their spread.", "Tensors have x along a and y in the plane of a and b, and a Born tensor is that of the atom at its site's listed position, with a row for each direction of the field. An element's sites are numbered in the structure's order.", "The structure's stability wasn't tested in HSE06.", "The remaining notes are on the crystal's structure and ground state.", "The gap in r²SCAN is typically 20 to 30% too narrow, by our tests."], "caution": "Some of these results are doubtful; see the notes after them.", "structure": {"cell": {"a": 7.026, "b": 8.078, "c": 8.993, "alpha": 71.35, "beta": 70, "gamma": 66.05}, "sites": [["Y", "2i", 0.1656, 0.2721, 0.4102], ["Y", "2i", 0.2408, 0.7372, 0.798], ["Se", "2i", 0.0739, 0.2245, 0.8014], ["Se", "2i", 0.3529, 0.2501, 0.0345], ["Se", "2i", 0.3876, 0.7605, 0.4129], ["O", "2i", 0.0167, 0.5945, 0.3495], ["O", "2i", 0.0941, 0.2874, 0.15], ["O", "2i", 0.1395, 0.0585, 0.6946], ["O", "2i", 0.1474, 0.7931, 0.0534], ["O", "2i", 0.1575, 0.7496, 0.5605], ["O", "2i", 0.33, 0.4354, 0.8826], ["O", "2i", 0.3433, 0.9867, 0.3459], ["O", "2i", 0.4335, 0.3058, 0.1662], ["O", "2i", 0.4664, 0.2926, 0.448]], "relaxed_in": "r²SCAN", "starting_structure": "a guess, made by putting other elements into another crystal's structure, and relaxing or resizing it with learned potentials"}, "values": {"electronic_permittivity": 3.17, "refractive_index": 1.78, "principal_refractive_indices": [1.72, 1.767, 1.85], "birefringence": 0.13, "reflectance_below_the_gap": 0.079, "electronic_polarisability_Å3_per_formula_unit": 21.5, "electronic_permittivity_tensor": [[3.13, 0, -0.04], [0, 3.0, -0.12], [-0.04, -0.12, 3.38]], "born_charges_e": [{"site": "Y1", "mean": 4.05, "tensor": [[4.08, 0.02, -0.01], [-0.12, 3.94, 0.28], [-0.07, -0.27, 4.13]]}, {"site": "Y2", "mean": 4.11, "tensor": [[4.04, -0.01, -0.23], [0.1, 4.04, -0.41], [0.11, -0.27, 4.25]]}, {"site": "Se1", "mean": 2.57, "tensor": [[1.75, 0.03, -0.28], [-0.04, 2.74, 0.09], [-0.38, -0.09, 3.22]]}, {"site": "Se2", "mean": 2.79, "tensor": [[2.99, 0.09, 0.15], [0.02, 1.91, -0.72], [0.01, -0.42, 3.48]]}, {"site": "Se3", "mean": 2.72, "tensor": [[2.85, -0.14, -0.22], [0.02, 2.53, -0.6], [-0.15, -0.56, 2.78]]}, {"site": "O1", "mean": -1.86, "tensor": [[-0.97, 0.1, -0.11], [0.42, -2.39, 0.72], [-0.48, 0.66, -2.21]]}, {"site": "O2", "mean": -1.84, "tensor": [[-2.69, 0.36, 0.71], [-0.04, -0.96, 0.04], [0.39, -0.32, -1.88]]}, {"site": "O3", "mean": -1.75, "tensor": [[-0.92, -0.06, -0.01], [-0.43, -2.62, -0.32], [-0.24, -0.07, -1.7]]}, {"site": "O4", "mean": -1.64, "tensor": [[-1.39, 0.03, 0.47], [0.11, -0.95, -0.33], [0.99, -0.32, -2.57]]}, {"site": "O5", "mean": -1.9, "tensor": [[-2.68, 0.15, 0.93], [-0.27, -0.91, 0.11], [0.37, -0.24, -2.13]]}, {"site": "O6", "mean": -1.87, "tensor": [[-0.98, -0.1, 0.02], [-0.08, -2.52, 0.77], [-0.03, 1.39, -2.12]]}, {"site": "O7", "mean": -1.65, "tensor": [[-0.85, -0.01, 0.06], [-0.1, -2.87, 0.07], [0.15, 1.09, -1.24]]}, {"site": "O8", "mean": -1.87, "tensor": [[-2.61, -0.38, -0.73], [0.04, -0.95, 0.03], [-0.29, -0.41, -2.05]]}, {"site": "O9", "mean": -1.86, "tensor": [[-2.62, -0.07, -0.75], [0.38, -1.0, 0.27], [-0.4, -0.18, -1.97]]}]}, "ground_state": {"method": "r²SCAN", "program": "dft", "energy_above_hull_meV_per_atom": 0, "magnetic_order": "none"}, "notes_on_the_results": {"notes": ["Those differ slightly, which adds to the error of any difference between the runs, and can by itself fail a check.", "The field's k-mesh was a little too coarse. So HSE06's response is corrected by two thirds of the change that r²SCAN shows from that mesh to a converged one, since HSE06's electronic permittivity changed by about that share in our tests. Uncorrected, the mean electronic permittivity is 3.15.", "The remaining notes are on the crystal's structure and ground state.", "Learned potentials relaxed some other structures of this formula and put them higher, and DFT didn't calculate them, so one may still be lower."]}, "run_times": {"this_property": ["HSE06 single point (28 atoms, 8 k-points): 23 s on 16 vCPUs (Intel Xeon).", "HSE06 DFPT permittivity and Born charges with their ground state (28 atoms, 8 k-points): 14 min on 16 vCPUs (Intel Xeon).", "r²SCAN DFPT permittivity and Born charges with their ground state (28 atoms, 8 k-points): 2.9 min on 16 vCPUs (Intel Xeon).", "r²SCAN DFPT permittivity and Born charges with their ground state (28 atoms, 24 k-points, further k-points of its own for the field's response): 47 s on 16 vCPUs (Intel Xeon).", "Together these used 4.8 vCPU-hours."]}}